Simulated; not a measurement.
{"formula": "Cs3LiTh2Se6", "space_group": "C2/m", "property": "orbital make-up of the electronic states", "method": {"name": "r²SCAN+rVV10, with Löwdin's projections of the states", "program": "our DFT code", "known_error": "In our tests on 61 crystals, our DFT code and VASP agreed within 0.05 eV on a centre and 1 point on a share nine times in ten, but another choice of orbitals often changes a share by 10 to 60% of itself, and typically moves a centre by 0.1 eV, or by 0.3 for an early metal's d and 0.7 for a metal's p."}, "notes": ["Our DFT code projects the states on free atoms' orbitals, made orthogonal by Löwdin's method, and our own script averages over energy, so counts and shares are approximate.", "A shell's centre is the mean energy of the middle 80% of its filled states, over all its element's atoms, and its marks are the means around their 10% and 90% points. Its count includes its share of the bonds, so a formally empty shell has one too.", "Energies are from the valence-band top, and states are counted down to −12 eV, or −17 for Cs 5p, Th 6d and Se 4p. A shell may have gaps between its marks, so its centre is a mean and needn't be a level. Weight in a distant band can pull a mark far out, and the centre too.", "The shares of the highest filled and the lowest empty state are means over any states that are degenerate with them. Those within 0.3 eV can differ, since a flatter band nearby can outweigh that state.", "In reality the 5f states of Th are much changed by spin–orbit coupling and by correlation, which are left out, so their figures are only a rough guide.", "The rest of the states lies in shells that aren't named, such as most elements' outer s, or in no orbital, as between the atoms. Most metals' empty p shells aren't projected on, so their neighbours' counts and shares take in part of that weight.", "The empty d shell of Cs isn't projected on, so the other atoms' shares take in part of that weight.", "The d shell of Th is wide enough to take in part of the neighbours' states, so its weight in the filled states can be too high.", "The f shell of Th is empty in the free atom, so its count is mixed in from other states, and its weight in the filled states depends much on the projection.", "r²SCAN puts the empty f levels of Th too low, so their share of the lowest empty states can be too high.", "These states are calculated without spin–orbit coupling, which would split Cs 5p, Se 4p, Th 5f and Th 6d.", "The remaining notes are on the crystal's structure and ground state.", "The gap in r²SCAN+rVV10 is typically 20 to 30% too narrow, by our tests."], "structure": {"cell": {"a": 7.492, "b": 13.009, "c": 8.662, "beta": 106.5}, "sites": [["Cs", "2a", 0, 0, 0], ["Cs", "4g", 0, 0.3419, 0], ["Li", "2d", 0, 0.5, 0.5], ["Th", "4h", 0, 0.1671, 0.5], ["Se", "4i", 0.2198, 0, 0.6854], ["Se", "8j", 0.2368, 0.3265, 0.6922]], "relaxed_in": "r²SCAN+rVV10", "starting_structure": "a calculated one from the Alexandria database"}, "values": {"filled_shells": {"Cs 5p": {"electrons_per_atom": 6.0, "centre_eV": -7.86, "lower_mark_eV": -8.3, "upper_mark_eV": -7.7}, "Th 6d": {"electrons_per_atom": 2.3, "centre_eV": null, "lower_mark_eV": null, "upper_mark_eV": -0.8}, "Th 5f": {"electrons_per_atom": 0.6, "centre_eV": -0.54, "lower_mark_eV": -3.4, "upper_mark_eV": -0.1}, "Se 4p": {"electrons_per_atom": 4.8, "centre_eV": -1.0, "lower_mark_eV": -2.1, "upper_mark_eV": -0.2}}, "shares_within_0.3_eV_of_the_valence_band_top_percent": {"Se 4p": 88, "Th 5f": 7, "Th 6d": 2, "the rest": 3}, "shares_within_0.3_eV_of_the_conduction_band_bottom_percent": {"Th 6d": 52, "Th 5f": 12, "Se 4p": 7, "the rest": 29}, "shares_of_the_highest_filled_state_percent": {"Se 4p": 90, "Th 5f": 7, "Th 6d": 1, "the rest": 3}, "shares_of_the_lowest_empty_state_percent": {"Th 6d": 53, "Se 4p": 7, "Th 5f": 6, "the rest": 33}}, "ground_state": {"method": "r²SCAN+rVV10", "program": "our DFT code", "energy_above_hull_meV_per_atom": 23, "magnetic_order": "none"}, "notes_on_the_results": {"notes": ["Part of Th 6d lies far down, among the s bands, which pull its lower mark down to −11.0 eV, and can pull its centre too, which comes out at −2.52 eV, so neither is given as a value.", "The highest energy at which Cs 5p holds most of the states is −7.57 eV, and the next band begins 5.00 eV above that."]}, "run_times": {"this_property": ["Our DFT code, r²SCAN+rVV10 single point with density of states (12 atoms, 48 k-points, 567-point k-mesh for the density of states): 65 s on 16 vCPUs (Intel Xeon)."]}}